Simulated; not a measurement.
{"formula": "Ba4ZrTi3O12", "space_group": "R-3m", "property": "elastic stiffness", "method": {"name": "r²SCAN, from the stresses under strains of about 1% with the atoms relaxed, at 0 K", "program": "dft", "known_error": "In our tests of r²SCAN on semiconductors and insulators without moments, the bulk modulus was typically 6% from the measured one (167 crystals), and the shear modulus 4%, mostly too high (57)."}, "notes": ["The constants are the independent ones, in Voigt's notation, with x along a and y in the plane of a and b.", "The first three moduli are a polycrystal's, as Hill's means of Reuss's and Voigt's bounds, and they give the sound speeds and the Debye temperature. The hydrostatic bulk modulus is a single crystal's, in the limit of zero pressure. The minimum conductivity is Cahill's estimate of what vibrations alone would carry in the same solid fully disordered, at high temperature, and isn't the crystal's.", "An elastically stable crystal can still have unstable vibrations.", "The remaining notes are on the crystal's structure and ground state.", "The gap in r²SCAN is typically 20 to 30% too narrow, by our tests."], "structure": {"cell": {"a": 5.836, "c": 28.728}, "sites": [["Ba", "6c", 0, 0, 0.1321], ["Ba", "6c", 0, 0, 0.28], ["Zr", "3a", 0, 0, 0], ["Ti", "3b", 0, 0, 0.5], ["Ti", "6c", 0, 0, 0.4076], ["O", "18h", 0.1496, 0.8504, 0.4568], ["O", "18h", 0.1633, 0.8367, 0.6249]], "relaxed_in": "r²SCAN", "starting_structure": "a calculated one from the Open Quantum Materials Database"}, "values": {"bulk_modulus_GPa": 138, "shear_modulus_GPa": 60.6, "young_modulus_GPa": 159, "poisson_ratio": 0.31, "elastically_stable": true, "elastic_constants_GPa": {"C11": 237, "C12": 82.2, "C13": 79.8, "C33": 287, "C44": 37.9, "C14": -1.6}, "density_g_per_cm3": 5.74, "hydrostatic_bulk_modulus_GPa": 137, "bulk_modulus_bounds_GPa": [137, 138], "shear_modulus_bounds_GPa": [56.0, 65.2], "universal_anisotropy_index": 0.82, "bulk_over_shear_modulus": 2.27, "young_moduli_along_x_y_z_GPa": [198, 198, 247], "linear_compressibilities_along_x_y_z_per_TPa": [2.63, 2.63, 2.02], "longitudinal_sound_speed_km_per_s": 6.17, "transverse_sound_speed_km_per_s": 3.25, "mean_sound_speed_km_per_s": 3.63, "debye_temperature_K": 448, "minimum_lattice_thermal_conductivity_W_per_m_K": 1.2}, "ground_state": {"method": "r²SCAN", "program": "dft", "energy_above_hull_meV_per_atom": 25, "magnetic_order": "none"}, "run_times": {"this_property": ["r²SCAN relaxation in a fixed cell for the elastic constants, 5 runs (20 atoms, 64 k-points): from 7 s (1 step) to 19 s (7 steps) on 16 vCPUs (AMD EPYC), summing to 71 s."]}}